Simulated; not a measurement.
{"formula": "MnAu6Zn12", "space_group": "R-3", "property": "relaxed structure and formation energy", "method": {"name": "r²SCAN", "program": "our DFT code", "known_error": "On magnetic metals in our tests, it missed measured formation enthalpies by 0.08 eV per atom and volumes by 2% on average. Its competing phases and elements may have used any of our builds. Put on one zero, their energies agreed within 0.13 meV per atom in nine of ten, but about one magnetic run in fifty ended in another state."}, "notes": ["A learned potential took the relaxation's first steps, and DFT finished it. No distortion of lower symmetry was looked for, except any that an order of spins or orbitals brings, so the crystal may be unstable against one.", "The values with spin–orbit coupling rest on a further run, with no atom moved and the spins started along c. All the others leave it out. In our tests on six compounds, our DFT code and VASP differed by 0.01 eV per atom on average in the coupling's effect on the formation energy.", "The hull is built from a list of measured and predicted phases of these elements, in the same method. Most of those were relaxed by a learned potential and then loosely by DFT, which in a few left the potential's cell as it was.", "In our tests the cohesive energies of 22 transition metals missed by 0.4 eV per atom on average, and a compound carries its elements' errors in proportion.", "The states at the Fermi level are averaged over about 0.1 eV.", "A label such as Zn1 counts that element's sites, in the structure's order.", "The formation energy is relative to antiferromagnetic δ-Mn (lower in r²SCAN than its usual form), fcc Au and hcp Zn.", "Our list of phases has no other structure of this formula, so none was compared.", "r²SCAN can give a metal moments that are too large, or that the real one lacks, and can choose the wrong order."], "values": {"formation_energy_eV_per_atom": -0.176, "energy_above_hull_meV_per_atom": 29, "cohesive_energy_eV_per_atom": 2.36, "band_gap_eV": 0.0, "states_at_fermi_level_per_eV_per_atom": 0.26, "unenhanced_sommerfeld_coefficient_mJ_per_K2_per_mol_of_atoms": 0.61, "density_g_per_cm3": 11.31, "volume_Å3_per_atom": 15.61, "magnetic_order": "ferromagnetic", "kind_of_order_is_decided_in_this_method": true, "net_moment_μB_per_formula_unit": 3.9, "formation_energy_with_spin_orbit_eV_per_atom": -0.189, "band_gap_with_spin_orbit_eV": 0.0, "states_at_fermi_level_with_spin_orbit_per_eV_per_atom": 0.24, "dimensions_of_bonding": 3, "is_polar": false, "nearest_neighbours_Å": {"Au–Zn": 2.59, "Zn–Zn": 2.65, "Mn–Zn": 2.68}, "neighbours": {"Mn": "6 Zn at 2.68 Å and 6 Au at 2.76 Å [icosahedron]", "Au": "9 Zn at 2.59 to 3.00 Å, 1 Mn at 2.76 Å and 2 Au at 2.93 Å [distorted icosahedron]", "Zn1": "5 Zn (4 at 2.65 to 2.70 and 1 at 3.17 Å), 5 Au at 2.67 to 3.00 Å and 1 Mn at 2.68 Å", "Zn2": "4 Au at 2.59 to 2.72 Å and 7 Zn at 2.70 to 3.17 Å"}, "lowest_mixture_of_other_formulas": [{"formula": "AuZn3", "space_group": "Pm-3n", "share_of_atoms": 0.632, "formation_energy_eV_per_atom": -0.18, "structure_is_from": "the Materials Project"}, {"formula": "Au2Zn3", "space_group": "Cmcm", "share_of_atoms": 0.263, "formation_energy_eV_per_atom": -0.211, "structure_is_from": "Alexandria"}, {"formula": "MnAu", "space_group": "P4/mmm", "share_of_atoms": 0.105, "formation_energy_eV_per_atom": -0.345, "structure_is_from": "the Materials Project"}], "energy_above_that_mixture_meV_per_atom": 29}, "structure": {"cell": {"a": 9.417, "c": 11.589}, "sites": [["Mn", "3a", 0, 0, 0], ["Au", "18f", 0.0168, 0.4233, 0.7151], ["Zn", "18f", 0.0479, 0.1819, 0.8104], ["Zn", "18f", 0.0544, 0.849, 0.4105]], "relaxed_in": "r²SCAN", "before_relaxation": {"source": "a calculated one from the Alexandria database", "space_group": "R-3", "cell": {"a": 9.543, "c": 11.699}, "sites": [["Mn", "3a", 0, 0, 0], ["Au", "18f", 0.0174, 0.4233, 0.7144], ["Zn", "18f", 0.0441, 0.1812, 0.8136], ["Zn", "18f", 0.0543, 0.8502, 0.4096]]}}, "run_times": {"relaxation_and_ground_state": ["The learned potential PET-OMat, first guess at the structure, which DFT may not use (19 atoms): 9 s on 4 vCPUs (AMD EPYC).", "Our DFT code, r²SCAN single point (19 atoms, 32 k-points, spin-polarised): 15 s on 4 vCPUs (AMD EPYC).", "Our DFT code, r²SCAN single point, 9 runs (spin-polarised): from 11 s (19 atoms, 128 k-points, light settings) to 4.9 min (38 atoms, 216 k-points) on 16 vCPUs, summing to 11 min.", "Our DFT code, r²SCAN relaxation (19 atoms, 128 k-points, spin-polarised, 6 steps): 24 s on 16 vCPUs (AMD EPYC).", "Our DFT code, r²SCAN single point with band energies (19 atoms, 432 k-points, bands at 136 k-points, spin-polarised): 64 s on 16 vCPUs (AMD EPYC).", "Our DFT code, r²SCAN single point with density of states (19 atoms, 54 k-points, 432-point k-mesh for the density of states, spin-polarised): 19 s on 16 vCPUs (AMD EPYC).", "Our DFT code, r²SCAN+SOC single point with density of states (19 atoms, 54 k-points, 432-point k-mesh for the density of states): 2.3 min on 16 vCPUs (Intel Xeon).", "Together these used 4.1 vCPU-hours."]}}